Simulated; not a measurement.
{"series": "Responses to fields and strains: ZnO with n Mg on cation sites, in a cell of 48 formula units, with the dopants filling adjacent basal planes in turn, stress-free", "what_changes": "the number n", "about": "These values are gathered from the members' own records, and the series may have further members that aren't given here. A pair of members is compared in the methods that have both. The methods disagree on it if two put it in opposite orders, each by more than any stated margin, and it's otherwise too close to tell if one is within that margin. Signs are counted likewise. A percentage is null where the mean size is within the margin. Agreement between methods doesn't show that they're right.", "quantities": [{"quantity": "the wurtzite phase's static permittivity along c", "methods_and_checks": ["DFT, for one domain at 0 K, from structures that the learned potential PET-MAD proposed. Each functional has its own relaxations. Against measurements, the static permittivity of stress-free cells in r²SCAN+rVV10 had errors of +12 to +18% (2 values) in ZnO and its alloys."], "members": [{"member": "n = 0 (Zn48O48)", "r²SCAN+rVV10": 9.52, "r²SCAN": 9.65, "PBEsol": 10.86, "LDA": 10.11, "HSE06": 9.04}, {"member": "n = 12 (Zn36Mg12O48)", "r²SCAN+rVV10": 8.32, "r²SCAN": 8.42, "PBEsol": 9.17, "LDA": 8.65, "HSE06": 8.13}, {"member": "n = 24 (Zn24Mg24O48)", "r²SCAN+rVV10": 7.59, "r²SCAN": 7.65, "PBEsol": 8.24, "LDA": 7.82, "HSE06": 7.52}], "agreement": {"margin": 0.05, "all methods": {"on_each_member's_sign": {"agree": 3, "disagree": 0}, "on_each_pair's_order": {"agree": 3, "disagree": 0}}, "r²SCAN against r²SCAN+rVV10": {"on_each_member's_sign": {"agree": 3, "disagree": 0}, "on_each_pair's_order": {"agree": 3, "disagree": 0}, "mean_difference": 0.0967, "mean_absolute_difference_as_percent_of_the_mean_size": 1.1, "mean_absolute_difference_in_changes_between_members_as_percent_of_their_mean_size": 3.6}, "PBEsol against r²SCAN+rVV10": {"on_each_member's_sign": {"agree": 3, "disagree": 0}, "on_each_pair's_order": {"agree": 3, "disagree": 0}, "mean_difference": 0.947, "mean_absolute_difference_as_percent_of_the_mean_size": 11.2, "mean_absolute_difference_in_changes_between_members_as_percent_of_their_mean_size": 35.8}, "LDA against r²SCAN+rVV10": {"on_each_member's_sign": {"agree": 3, "disagree": 0}, "on_each_pair's_order": {"agree": 3, "disagree": 0}, "mean_difference": 0.383, "mean_absolute_difference_as_percent_of_the_mean_size": 4.5, "mean_absolute_difference_in_changes_between_members_as_percent_of_their_mean_size": 18.7}, "HSE06 against r²SCAN+rVV10": {"on_each_member's_sign": {"agree": 3, "disagree": 0}, "on_each_pair's_order": {"agree": 3, "disagree": 0}, "mean_difference": -0.247, "mean_absolute_difference_as_percent_of_the_mean_size": 2.9, "mean_absolute_difference_in_changes_between_members_as_percent_of_their_mean_size": 21.2}}}, {"quantity": "the wurtzite phase's e33, in C/m²", "methods_and_checks": ["DFT, for one domain at 0 K, from structures that the learned potential PET-MAD proposed. Each functional has its own relaxations. Against measurements, the constants e of stress-free cells in r²SCAN+rVV10 had errors of +9 to +43% (3 values) in ZnO and its alloys."], "members": [{"member": "n = 0 (Zn48O48)", "r²SCAN+rVV10": 1.33, "r²SCAN": 1.26, "PBEsol": 1.25, "LDA": 1.32, "HSE06": 1.16}, {"member": "n = 12 (Zn36Mg12O48)", "r²SCAN+rVV10": 1.43, "r²SCAN": 1.37, "PBEsol": 1.36, "LDA": 1.43, "HSE06": 1.29}, {"member": "n = 24 (Zn24Mg24O48)", "r²SCAN+rVV10": 1.58, "r²SCAN": 1.51, "PBEsol": 1.52, "LDA": 1.6, "HSE06": 1.45}], "agreement": {"margin": 0.015, "all methods": {"on_each_member's_sign": {"agree": 3, "disagree": 0}, "on_each_pair's_order": {"agree": 3, "disagree": 0}}, "r²SCAN against r²SCAN+rVV10": {"on_each_member's_sign": {"agree": 3, "disagree": 0}, "on_each_pair's_order": {"agree": 3, "disagree": 0}, "mean_difference": -0.0667, "mean_absolute_difference_as_percent_of_the_mean_size": 4.6, "mean_absolute_difference_in_changes_between_members_as_percent_of_their_mean_size": 4.0}, "PBEsol against r²SCAN+rVV10": {"on_each_member's_sign": {"agree": 3, "disagree": 0}, "on_each_pair's_order": {"agree": 3, "disagree": 0}, "mean_difference": -0.07, "mean_absolute_difference_as_percent_of_the_mean_size": 4.8, "mean_absolute_difference_in_changes_between_members_as_percent_of_their_mean_size": 8.0}, "LDA against r²SCAN+rVV10": {"on_each_member's_sign": {"agree": 3, "disagree": 0}, "on_each_pair's_order": {"agree": 3, "disagree": 0}, "mean_difference": 0.00333, "mean_absolute_difference_as_percent_of_the_mean_size": 0.7, "mean_absolute_difference_in_changes_between_members_as_percent_of_their_mean_size": 12.0}, "HSE06 against r²SCAN+rVV10": {"on_each_member's_sign": {"agree": 3, "disagree": 0}, "on_each_pair's_order": {"agree": 3, "disagree": 0}, "mean_difference": -0.147, "mean_absolute_difference_as_percent_of_the_mean_size": 10.1, "mean_absolute_difference_in_changes_between_members_as_percent_of_their_mean_size": 16.0}}}, {"quantity": "the wurtzite phase's d33 with its plane clamped, in pm/V", "methods_and_checks": ["DFT, for one domain at 0 K, from structures that the learned potential PET-MAD proposed. Each functional has its own relaxations. Against measurements, the constants d of stress-free cells in r²SCAN+rVV10 had errors of +71 to +122% (2 values) in ZnO and its alloys."], "members": [{"member": "n = 0 (Zn48O48)", "r²SCAN+rVV10": 5.95, "r²SCAN": 5.71, "PBEsol": 5.75, "LDA": 5.51, "HSE06": 5.3}, {"member": "n = 12 (Zn36Mg12O48)", "r²SCAN+rVV10": 7.04, "r²SCAN": 6.78, "PBEsol": 6.96, "LDA": 6.73, "HSE06": 6.38}, {"member": "n = 24 (Zn24Mg24O48)", "r²SCAN+rVV10": 8.75, "r²SCAN": 8.35, "PBEsol": 8.79, "LDA": 8.62, "HSE06": 7.9}], "agreement": {"margin": 0.05, "all methods": {"on_each_member's_sign": {"agree": 3, "disagree": 0}, "on_each_pair's_order": {"agree": 3, "disagree": 0}}, "r²SCAN against r²SCAN+rVV10": {"on_each_member's_sign": {"agree": 3, "disagree": 0}, "on_each_pair's_order": {"agree": 3, "disagree": 0}, "mean_difference": -0.3, "mean_absolute_difference_as_percent_of_the_mean_size": 4.1, "mean_absolute_difference_in_changes_between_members_as_percent_of_their_mean_size": 5.7}, "PBEsol against r²SCAN+rVV10": {"on_each_member's_sign": {"agree": 3, "disagree": 0}, "on_each_pair's_order": {"agree": 3, "disagree": 0}, "mean_difference": -0.08, "mean_absolute_difference_as_percent_of_the_mean_size": 1.5, "mean_absolute_difference_in_changes_between_members_as_percent_of_their_mean_size": 8.6}, "LDA against r²SCAN+rVV10": {"on_each_member's_sign": {"agree": 3, "disagree": 0}, "on_each_pair's_order": {"agree": 3, "disagree": 0}, "mean_difference": -0.293, "mean_absolute_difference_as_percent_of_the_mean_size": 4.0, "mean_absolute_difference_in_changes_between_members_as_percent_of_their_mean_size": 11.1}, "HSE06 against r²SCAN+rVV10": {"on_each_member's_sign": {"agree": 3, "disagree": 0}, "on_each_pair's_order": {"agree": 3, "disagree": 0}, "mean_difference": -0.72, "mean_absolute_difference_as_percent_of_the_mean_size": 9.9, "mean_absolute_difference_in_changes_between_members_as_percent_of_their_mean_size": 7.1}}}, {"quantity": "the wurtzite phase's thickness coupling kt², in %", "methods_and_checks": ["DFT, for one domain at 0 K, from structures that the learned potential PET-MAD proposed. Each functional has its own relaxations. This quantity wasn't checked against measurements in ZnO."], "members": [{"member": "n = 0 (Zn48O48)", "r²SCAN+rVV10": 8.6, "r²SCAN": 7.8, "PBEsol": 6.9, "LDA": 7.5, "HSE06": 7.1}, {"member": "n = 12 (Zn36Mg12O48)", "r²SCAN+rVV10": 12.0, "r²SCAN": 11.1, "PBEsol": 10.4, "LDA": 11.2, "HSE06": 10.3}, {"member": "n = 24 (Zn24Mg24O48)", "r²SCAN+rVV10": 17.0, "r²SCAN": 15.7, "PBEsol": 15.5, "LDA": 16.6, "HSE06": 14.7}], "agreement": {"margin": 0.15, "all methods": {"on_each_member's_sign": {"agree": 3, "disagree": 0}, "on_each_pair's_order": {"agree": 3, "disagree": 0}}, "r²SCAN against r²SCAN+rVV10": {"on_each_member's_sign": {"agree": 3, "disagree": 0}, "on_each_pair's_order": {"agree": 3, "disagree": 0}, "mean_difference": -1.0, "mean_absolute_difference_as_percent_of_the_mean_size": 8.0, "mean_absolute_difference_in_changes_between_members_as_percent_of_their_mean_size": 6.0}, "PBEsol against r²SCAN+rVV10": {"on_each_member's_sign": {"agree": 3, "disagree": 0}, "on_each_pair's_order": {"agree": 3, "disagree": 0}, "mean_difference": -1.6, "mean_absolute_difference_as_percent_of_the_mean_size": 12.8, "mean_absolute_difference_in_changes_between_members_as_percent_of_their_mean_size": 2.4}, "LDA against r²SCAN+rVV10": {"on_each_member's_sign": {"agree": 3, "disagree": 0}, "on_each_pair's_order": {"agree": 3, "disagree": 0}, "mean_difference": -0.767, "mean_absolute_difference_as_percent_of_the_mean_size": 6.1, "mean_absolute_difference_in_changes_between_members_as_percent_of_their_mean_size": 8.3}, "HSE06 against r²SCAN+rVV10": {"on_each_member's_sign": {"agree": 3, "disagree": 0}, "on_each_pair's_order": {"agree": 3, "disagree": 0}, "mean_difference": -1.83, "mean_absolute_difference_as_percent_of_the_mean_size": 14.6, "mean_absolute_difference_in_changes_between_members_as_percent_of_their_mean_size": 9.5}}}, {"quantity": "the wurtzite phase's C33, in GPa", "methods_and_checks": ["DFT, for one domain at 0 K, from structures that the learned potential PET-MAD proposed. Each functional has its own relaxations. Against measurements, the stiffness of stress-free cells in r²SCAN+rVV10 had errors of −19 to +14% (5 values) in ZnO and its alloys."], "members": [{"member": "n = 0 (Zn48O48)", "r²SCAN+rVV10": 223.0, "r²SCAN": 221.0, "PBEsol": 217.0, "LDA": 239.0, "HSE06": 219.0}, {"member": "n = 12 (Zn36Mg12O48)", "r²SCAN+rVV10": 203.0, "r²SCAN": 202.0, "PBEsol": 195.0, "LDA": 213.0, "HSE06": 203.0}, {"member": "n = 24 (Zn24Mg24O48)", "r²SCAN+rVV10": 180.0, "r²SCAN": 181.0, "PBEsol": 173.0, "LDA": 185.0, "HSE06": 183.0}], "agreement": {"margin": 1.5, "all methods": {"on_each_member's_sign": {"agree": 3, "disagree": 0}, "on_each_pair's_order": {"agree": 3, "disagree": 0}}, "r²SCAN against r²SCAN+rVV10": {"on_each_member's_sign": {"agree": 3, "disagree": 0}, "on_each_pair's_order": {"agree": 3, "disagree": 0}, "mean_difference": -0.667, "mean_absolute_difference_as_percent_of_the_mean_size": 0.7, "mean_absolute_difference_in_changes_between_members_as_percent_of_their_mean_size": 7.0}, "PBEsol against r²SCAN+rVV10": {"on_each_member's_sign": {"agree": 3, "disagree": 0}, "on_each_pair's_order": {"agree": 3, "disagree": 0}, "mean_difference": -7.0, "mean_absolute_difference_as_percent_of_the_mean_size": 3.5, "mean_absolute_difference_in_changes_between_members_as_percent_of_their_mean_size": 4.7}, "LDA against r²SCAN+rVV10": {"on_each_member's_sign": {"agree": 3, "disagree": 0}, "on_each_pair's_order": {"agree": 3, "disagree": 0}, "mean_difference": 10.3, "mean_absolute_difference_as_percent_of_the_mean_size": 5.1, "mean_absolute_difference_in_changes_between_members_as_percent_of_their_mean_size": 25.6}, "HSE06 against r²SCAN+rVV10": {"on_each_member's_sign": {"agree": 3, "disagree": 0}, "on_each_pair's_order": {"agree": 3, "disagree": 0}, "mean_difference": -0.333, "mean_absolute_difference_as_percent_of_the_mean_size": 1.2, "mean_absolute_difference_in_changes_between_members_as_percent_of_their_mean_size": 16.3}}}]}